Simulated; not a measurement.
{"formula": "TiMnIrSi", "space_group": "F-43m", "property": "elastic stiffness", "method": {"name": "r²SCAN, from the stresses under strains of about 1% with the atoms relaxed, at 0 K", "program": "dft", "known_error": "In our tests of r²SCAN on semiconductors and insulators without moments, the bulk modulus was typically 6% from the measured one (167 crystals), and the shear modulus 4%, mostly too high (57)."}, "notes": ["The constants are the independent ones, in Voigt's notation.", "The first three moduli are a polycrystal's, as Hill's means of Reuss's and Voigt's bounds, and they give the sound speeds and the Debye temperature. The hydrostatic bulk modulus is a single crystal's, in the limit of zero pressure. The minimum conductivity is Cahill's estimate of what vibrations alone would carry in the same solid fully disordered, at high temperature, and isn't the crystal's.", "An elastically stable crystal can still have unstable vibrations.", "The values leave out spin–orbit coupling.", "The remaining notes are on the crystal's structure and ground state.", "In an intermetallic compound, boride, carbide or silicide of a transition metal, the gap in r²SCAN can be too wide as well as too narrow."], "values": {"bulk_modulus_GPa": 258, "shear_modulus_GPa": 138, "young_modulus_GPa": 351, "poisson_ratio": 0.27, "elastically_stable": true, "elastic_constants_GPa": {"C11": 456, "C12": 159, "C44": 131}, "density_g_per_cm3": 10.6, "hydrostatic_bulk_modulus_GPa": 258, "bulk_modulus_bounds_GPa": [258, 258], "shear_modulus_bounds_GPa": [138, 138], "universal_anisotropy_index": 0.02, "bulk_over_shear_modulus": 1.87, "young_moduli_along_x_y_z_GPa": [374, 374, 374], "linear_compressibilities_along_x_y_z_per_TPa": [1.29, 1.29, 1.29], "longitudinal_sound_speed_km_per_s": 6.47, "transverse_sound_speed_km_per_s": 3.61, "mean_sound_speed_km_per_s": 4.02, "debye_temperature_K": 513, "minimum_lattice_thermal_conductivity_W_per_m_K": 1.4}, "structure": {"cell": {"a": 5.88}, "sites": [["Ti", "4a", 0, 0, 0], ["Mn", "4c", 0.25, 0.25, 0.25], ["Ir", "4d", 0.75, 0.75, 0.75], ["Si", "4b", 0.5, 0.5, 0.5]], "relaxed_in": "r²SCAN", "starting_structure": "a calculated one from the Open Quantum Materials Database"}, "ground_state": {"method": "r²SCAN", "program": "dft", "energy_above_hull_meV_per_atom": 80, "magnetic_order": "none"}, "run_times": {"this_property": ["r²SCAN relaxation in a fixed cell for the elastic constants, 2 runs (4 atoms, 1,024 k-points): 30 s (4 steps) and 32 s (5 steps) on 4 vCPUs (AMD EPYC)."]}}